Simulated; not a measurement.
{"formula": "C14H6F8Si", "space_group": "C2/c", "property": "refractive index and optical absorption", "method": {"name": "r²SCAN+rVV10 by independent particles, moved to HSE06's gap, without excitons, local fields, phonons or spin–orbit coupling", "program": "dft", "known_error": "In our tests on three crystals of molecules or rare-gas atoms the refractive index was 6 to 9% too high, partly because their relaxed cells are denser than the measured ones."}, "notes": ["Local fields, which are strong in a molecule or a molecular ion, would lower the index most along its bonds, and can halve the birefringence.", "The onsets rest on HSE06's gap, which is too narrow in such crystals, and leave out excitons, which lower a real edge and so take back much of that error, or reverse it. In our two tests, that gap lay 0.3 and 0.4 eV above the measured edge of absorption.", "Coordinates of k are in the reciprocal axes of the conventional cell.", "The remaining notes are on the crystal's structure and ground state.", "In a crystal of molecules, the gap in r²SCAN+rVV10 was typically 35 to 45% narrower than by G₀W₀ in our tests."], "values": {"refractive_index_at_long_wavelengths": 1.75, "electronic_permittivity": 3.08, "refractive_index_at_589_nm": 1.82, "refractive_index_at_589_nm_by_polarisation": {"at 28° from c": 1.49, "along b": 1.88, "at 16° from a": 2.03}, "birefringence_at_long_wavelengths": 0.45, "birefringence_at_589_nm": 0.54, "abbe_number": 15, "onset_of_direct_absorption_at_1_per_μm_eV": 3.89, "onset_above_band_gap_eV": 0.16, "onset_of_direct_absorption_at_10_per_μm_eV": 3.94, "direct_absorption_at_589_nm_per_μm": 0, "efficiency_of_an_ideal_solar_cell_0.5_μm_thick_by_direct_absorption_percent": 0.2}, "structure": {"cell": {"a": 10.156, "b": 17.791, "c": 7.226, "beta": 102.03}, "sites": [["Si", "4e", 0, 0.1912, 0.25], ["C", "8f", 0.0662, 0.2504, 0.4603], ["C", "8f", 0.0672, 0.0427, 0.2248], ["C", "8f", 0.1184, 0.1158, 0.2041], ["C", "8f", 0.1471, 0.0181, 0.6966], ["C", "8f", 0.1818, 0.4361, 0.8784], ["C", "8f", 0.229, 0.4924, 0.3534], ["C", "8f", 0.2404, 0.1247, 0.1531], ["H", "8f", 0.0148, 0.2851, 0.0077], ["H", "8f", 0.1078, 0.217, 0.5851], ["H", "8f", 0.1444, 0.2881, 0.4314], ["F", "8f", 0.0666, 0.4272, 0.936], ["F", "8f", 0.1127, 0.09, 0.7137], ["F", "8f", 0.1569, 0.4328, 0.3825], ["F", "8f", 0.2131, 0.3062, 0.8712]], "relaxed_in": "r²SCAN+rVV10", "starting_structure": "a measured one from the Crystallography Open Database"}, "ground_state": {"method": "r²SCAN+rVV10", "program": "dft", "energy_above_hull_meV_per_atom": 508, "magnetic_order": "none"}, "notes_on_the_results": {"notes": ["Every transition is moved up by 0.70 eV, which makes the least direct gap 3.74 eV, as in HSE06. That is also its band gap, to within 0.02 eV.", "The transition across r²SCAN+rVV10's least direct gap, at the zone-boundary point k = (0, 1, 0), is forbidden or nearly so: its Kane energy 2|p|²/m is under 0.01 eV. The first transition at that point whose mean Kane energy is 1 eV or more lies 0.20 eV higher.", "Some polarisation reaches 1 per μm at 3.82 eV, and at 4.09 eV all of them do, a spread of 0.26 eV. The first polarisation lies along b and the last at 35° from c, 90° apart.", "Up to 11 eV, the mean ε₂, smoothed by 0.1 eV, has 6 peaks, of which the lowest in energy and the most prominent are 4.0 at 4.2 eV, 3.5 at 5.4 eV, 2.2 at 6.4 eV and 1.8 at 6.9 eV.", "The remaining notes are on the crystal's structure and ground state.", "Its volume ends 6% smaller than in the measured structure from which it began. The calculation leaves out thermal and zero-point expansion."]}, "run_times": {"this_property": ["HSE06 single point with band energies (58 atoms, 12 k-points, bands at 3 k-points): 23 s on 16 vCPUs (AMD EPYC).", "r²SCAN+rVV10 single point with independent-particle optics (58 atoms, 30 k-points, 271 bands, k·p interpolation between the k-points): 87 s on 16 vCPUs (Intel Xeon).", "r²SCAN+rVV10 single point with independent-particle optics (58 atoms, 30 k-points, 1 k-point for the optics, 84 empty bands): 19 s on 16 vCPUs (AMD EPYC).", "Together these used 34 vCPU-minutes."]}}